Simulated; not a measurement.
{"material": "amorphous Ba₃₉Al₃₄Si₂₇ oxide", "family": "silicate glasses and oxynitrides", "design": {"base": "Si", "second": "Ba", "second_percent": 39, "third": "Al", "third_percent": 34, "fourth": null, "fourth_percent": 0, "nitrogen": 0}, "nominal_atomic_percent": {"Al": 13.93, "Ba": 15.98, "O": 59.02, "Si": 11.07}, "method": "The learned potential PET-MAD-S 1.6 cooled 6 melts of about 100 atoms (starting temperature 3800 to 4200 K) at 83 to 93 K/ps, with its pressure corrected to DFT's, to 45% of their starting temperature, and then to 300 K in a few ps. r²SCAN+rVV10 then relaxed each glass's atoms and volume at 0 K. Springs kept the hot anions from pairing. So fast a quench leaves more disorder than a real glass has, and the composition may really crystallise or unmix. VASP then calculated the cells in r²SCAN+rVV10 at one k-point, without spin. A cell counts as relaxed if no force is over 0.15 eV/Å. A learned potential proposes how the ions follow a strain or a field, and directions in which it slides are pinned. That can leave one cell's modulus a fifth too high. The moduli are Voigt's averages, an upper bound. Neighbours are counted within 1.32 times the cation's usual distance to its three nearest anions, and their means are over the cations. The mean bond length averages each kind of bond's median. The formation energy is from the elements' crystals and molecules, whose runs had their own cutoff and k-meshes, with no correction. The electrons' responses are plain r²SCAN's. The spectrum is of independent electrons on a finer mesh, with the empty bands raised by HSE06's shift. Tauc's line is fitted where α is 30,000 to 200,000 per cm, and no gap is given where it ends well below the cells' lowest transitions. The index is at 633 nm, from ε∞ in a finite field, with that spectrum's dispersion.", "check_against_measurements": {"summary": "Against measurements on dense films and bulk glasses of oxides and oxynitrides, this method's mean error, and its root-mean-square error in a change, were: density 1% low and 5% (45 cases); Young's modulus 18% low and 21% (29 cases); index 1% high and 3% (34 cases); dielectric constant κ 3% low and 37% (76 cases); Tauc gap 13% low and 23% (31 cases, and 1 with no value). Over amorphous materials of all sorts, they were 1% high and 2% for 50 bond lengths, and 1% high and 13% for 53 coordination numbers. No formation energy or thermal conductivity was compared.", "properties": {"density": {"bar": "met", "least_change_taken_as_resolved": "12%"}, "Young's modulus": {"bar": "missed, with an error in a change of 21% (23% among films), against a bar of 11% and 64% for predicting no change", "least_change_taken_as_resolved": "26%"}, "refractive index": {"bar": "missed, with an error in a change of 4.1% among films, against a bar of 3.5% and 19% for predicting no change", "least_change_taken_as_resolved": "7%"}, "dielectric constant κ": {"bar": "missed, with an error in a change of 37% (45% among films), against a bar of 15% and 90% for predicting no change", "least_change_taken_as_resolved": "45%"}, "Tauc gap": {"bar": "missed, with an error in a change of 23%, against a bar of 9% and 39% for predicting no change", "least_change_taken_as_resolved": "26%"}, "mean bond length": {"bar": "missed, with an error in a change of 2.7% among films, against a bar of 2% and 22% for predicting no change", "least_change_taken_as_resolved": "4%"}, "mean coordination number": {"bar": "missed, with an error in a change of 13% (15% among films), against a bar of 10% and 69% for predicting no change", "least_change_taken_as_resolved": "17%"}}}, "density_g_per_cm3": {"mean": 4.035, "standard_error": 0.056, "cells": 6}, "youngs_modulus_gpa": {"mean": 63.805, "standard_error": 3.306, "cells": 6}, "refractive_index": {"mean": 1.668, "standard_error": 0.008, "cells": 4}, "static_dielectric_constant": {"mean": 9.656, "standard_error": 0.47, "cells": 4}, "tauc_gap_ev": {"mean": 5.68, "standard_error": 0.08, "cells": 4}, "mean_coordination": {"mean": 5.419, "standard_error": 0.042, "cells": 6}, "mean_bond_length_angstrom": {"mean": 2.303, "standard_error": 0.008, "cells": 6}, "formation_energy_ev_per_atom": {"mean": -3.229, "standard_error": 0.007, "cells": 6}, "reuss_lower_bound_on_youngs_modulus_gpa": 59.473, "neighbours": {"Al": {"O": {"number": 4.119, "median_distance_angstrom": 1.764}}, "Ba": {"O": {"number": 7.531, "median_distance_angstrom": 2.807}}, "O": {"Al": {"number": 0.977, "median_distance_angstrom": 1.764}, "Ba": {"number": 2.042, "median_distance_angstrom": 2.807}, "Si": {"number": 0.746, "median_distance_angstrom": 1.63}}, "Si": {"O": {"number": 4.0, "median_distance_angstrom": 1.63}}}, "spectrum": {"note": "Near and below the gap it includes the defect states that so fast a quench leaves.", "photon_energy_ev": [4.7, 5.2, 5.7, 6.2, 6.7, 7.2, 7.7, 8.2, 8.7], "epsilon_2": [0.0, 0.013, 0.048, 0.143, 0.349, 0.706, 1.165, 1.685, 2.128]}, "notes_on_the_results": {"remarks": ["HSE06's highest filled and lowest empty levels at Γ, which may be a defect's, lie 5.11, 4.81, 5.08, 4.67 eV apart in the cells. It puts the six levels on each side of the gap 1.05 eV further apart, on average, than r²SCAN does.", "Tauc's line is fitted to the cells' mean r²SCAN spectrum of independent electrons, raised by that much, where α is 30,000 to 200,000 cm⁻¹. α first reaches 10,000 cm⁻¹ at 5.90 eV and 100,000 cm⁻¹ at 7.05 eV.", "The cells' own indices are 1.688, 1.669, 1.667, 1.649, and those cells' mean density is 3.960 g/cm³."]}, "run_times": ["melt and quench on the learned potential PET-MAD-S 1.6 (with VASP's single points, to correct its pressure), 6 runs (100 atoms): 5,458 to 8,655 s each on 4 vCPUs (AMD EPYC).", "r²SCAN+rVV10 relaxation in VASP, 6 runs (100 atoms): 306 to 1,330 s each on 16 vCPUs (AMD EPYC, Intel Xeon).", "r²SCAN response to a field in VASP, 4 runs (100 atoms): 1,039 to 2,629 s each on 16 vCPUs (AMD EPYC).", "r²SCAN+rVV10 force constants in VASP, 4 runs (100 atoms): 599 to 977 s each on 16 vCPUs (AMD EPYC, Intel Xeon).", "r²SCAN+rVV10 elastic constants in VASP, 6 runs (100 atoms): 780 to 2,576 s each on 16 vCPUs (AMD EPYC, Intel Xeon).", "HSE06 levels in VASP, 4 runs (100 atoms): 219 to 273 s each on 16 vCPUs (AMD EPYC, Intel Xeon).", "r²SCAN optical spectrum in VASP, 4 runs (100 atoms): 598 to 1,047 s each on 16 vCPUs (AMD EPYC, Intel Xeon)."]}